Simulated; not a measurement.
{"formula": "Na5Nd4Si4O16F", "space_group": "I-4", "property": "infrared spectrum", "method": {"name": "r²SCAN, from the harmonic vibrations at Γ and the Born charges", "program": "our DFT code", "known_error": "In our tests of r²SCAN on 200 measured infrared and Raman lines of 41 crystals, half of the frequencies were within 1.6% and nine in ten within 7%, soft ones worst, but no intensity was compared with a measurement; none of those tests used our PAW files with 4f in the core."}, "notes": ["By symmetry, the optical modes are 21A, seen in Raman spectra alone; and 22B + 22E, seen in both Raman and infrared spectra.", "Only a few kinds of bond are examined in naming a mode's motion, so it may also stretch others.", "The lines are at their harmonic, transverse frequencies. Stability away from Γ wasn't calculated. Intensities are areas, averaged over directions and for a mole of the formula as it's written. A relative one has the largest as 100, and is null where symmetry forbids the line. Brackets give the direction of the field that is absorbed. Only the main shares of the kinetic energy are given.", "The remaining notes are on the crystal's structure and ground state.", "Nd is calculated as trivalent, with its 4f electrons held in the core, so their moment and levels are left out. Its PAW file is pslibrary's, regenerated with an added f projector that was set by agreement with VASP.", "The gap in r²SCAN is usually too narrow, but the 4f levels that are left out, above all Pr's and Tb's, can really lie inside a wide gap, and make the real one narrower still."], "structure": {"cell": {"a": 11.922, "c": 5.483}, "sites": [["Na", "2a", 0, 0, 0], ["Na", "8g", 0.0887, 0.3944, 0.4849], ["Nd", "8g", 0.1171, 0.8159, 0.4788], ["Si", "8g", 0.1016, 0.2476, 0.9905], ["O", "8g", 0.0362, 0.2155, 0.7396], ["O", "8g", 0.0464, 0.184, 0.2231], ["O", "8g", 0.106, 0.3835, 0.0293], ["O", "8g", 0.2021, 0.7697, 0.0532], ["F", "2b", 0, 0, 0.5]], "relaxed_in": "r²SCAN", "starting_structure": "a calculated one from the Materials Project"}, "values": {"infrared_active_lines": 44, "strongest_line_cm-1": 927, "its_intensity_km_per_mol": 4183, "total_intensity_km_per_mol": 18011, "highest_polar_longitudinal_frequency_cm-1": 1031, "lines": [{"frequency_cm-1": 61, "symmetry": "B (∥ c)", "relative_intensity": 3, "raman_active": true, "kinetic_energy": "Na 60%"}, {"frequency_cm-1": 77, "symmetry": "E (⊥ c)", "relative_intensity": 0, "raman_active": true, "kinetic_energy": "Nd 54%, O 37%"}, {"frequency_cm-1": 95, "symmetry": "A", "relative_intensity": null, "raman_active": true, "kinetic_energy": "O 51%, Nd 45%"}, {"frequency_cm-1": 100, "symmetry": "B (∥ c)", "relative_intensity": 5, "raman_active": true, "kinetic_energy": "Na 58%, O 26%"}, {"frequency_cm-1": 103, "symmetry": "A", "relative_intensity": null, "raman_active": true, "kinetic_energy": "Nd 71%"}, {"frequency_cm-1": 103, "symmetry": "B (∥ c)", "relative_intensity": 0, "raman_active": true, "kinetic_energy": "Nd 38%, Na 35%, O 18%"}, {"frequency_cm-1": 115, "symmetry": "A", "relative_intensity": null, "raman_active": true, "kinetic_energy": "O 54%, Nd 38%"}, {"frequency_cm-1": 117, "symmetry": "B (∥ c)", "relative_intensity": 0, "raman_active": true, "kinetic_energy": "O 42%, Na 33%, F 20%"}, {"frequency_cm-1": 118, "symmetry": "E (⊥ c)", "relative_intensity": 0, "raman_active": true, "kinetic_energy": "Na 61%, Nd 24%"}, {"frequency_cm-1": 122, "symmetry": "E (⊥ c)", "relative_intensity": 0, "raman_active": true, "kinetic_energy": "Na 74%"}, {"frequency_cm-1": 140, "symmetry": "E (⊥ c)", "relative_intensity": 9, "raman_active": true, "kinetic_energy": "Na 66%, Nd 17%"}, {"frequency_cm-1": 141, "symmetry": "A", "relative_intensity": null, "raman_active": true, "kinetic_energy": "Na 88%"}, {"frequency_cm-1": 148, "symmetry": "B (∥ c)", "relative_intensity": 0, "raman_active": true, "kinetic_energy": "Na 59%, Nd 31%"}, {"frequency_cm-1": 151, "symmetry": "E (⊥ c)", "relative_intensity": 6, "raman_active": true, "kinetic_energy": "Na 58%, O 29%"}, {"frequency_cm-1": 154, "symmetry": "A", "relative_intensity": null, "raman_active": true, "kinetic_energy": "Na 60%, Nd 22%, O 16%"}, {"frequency_cm-1": 161, "symmetry": "E (⊥ c)", "relative_intensity": 1, "raman_active": true, "kinetic_energy": "Na 46%, O 32%, Nd 15%"}, {"frequency_cm-1": 161, "symmetry": "B (∥ c)", "relative_intensity": 0, "raman_active": true, "kinetic_energy": "Na 62%, O 22%"}, {"frequency_cm-1": 165, "symmetry": "A", "relative_intensity": null, "raman_active": true, "kinetic_energy": "O 42%, Nd 27%, Na 24%"}, {"frequency_cm-1": 176, "symmetry": "E (⊥ c)", "relative_intensity": 10, "raman_active": true, "kinetic_energy": "Na 52%, Nd 20%, O 17%"}, {"frequency_cm-1": 178, "symmetry": "A", "relative_intensity": null, "raman_active": true, "kinetic_energy": "O 42%, Nd 41%"}, {"frequency_cm-1": 188, "symmetry": "B (∥ c)", "relative_intensity": 24, "raman_active": true, "kinetic_energy": "O 67%, Nd 21%", "motion": "stretches Nd–O"}, {"frequency_cm-1": 192, "symmetry": "B (∥ c)", "relative_intensity": 1, "raman_active": true, "kinetic_energy": "Na 45%, O 30%, Nd 23%"}, {"frequency_cm-1": 195, "symmetry": "A", "relative_intensity": null, "raman_active": true, "kinetic_energy": "Na 82%"}, {"frequency_cm-1": 203, "symmetry": "E (⊥ c)", "relative_intensity": 5, "raman_active": true, "kinetic_energy": "O 41%, Nd 29%, Na 17%"}, {"frequency_cm-1": 213, "symmetry": "E (⊥ c)", "relative_intensity": 21, "raman_active": true, "kinetic_energy": "O 60%, Si 17%, Nd 16%", "motion": "stretches Nd–O"}, {"frequency_cm-1": 214, "symmetry": "A", "relative_intensity": null, "raman_active": true, "kinetic_energy": "O 60%, Si 28%", "motion": "shifts SiO₄ groups"}, {"frequency_cm-1": 225, "symmetry": "B (∥ c)", "relative_intensity": 2, "raman_active": true, "kinetic_energy": "O 49%, Nd 27%"}, {"frequency_cm-1": 226, "symmetry": "E (⊥ c)", "relative_intensity": 7, "raman_active": true, "kinetic_energy": "O 54%, Nd 26%, Si 15%", "motion": "shifts SiO₄ groups"}, {"frequency_cm-1": 226, "symmetry": "B (∥ c)", "relative_intensity": 5, "raman_active": true, "kinetic_energy": "O 38%, Nd 35%, Si 16%"}, {"frequency_cm-1": 234, "symmetry": "A", "relative_intensity": null, "raman_active": true, "kinetic_energy": "O 79%", "motion": "turns SiO₄ groups"}, {"frequency_cm-1": 245, "symmetry": "B (∥ c)", "relative_intensity": 6, "raman_active": true, "kinetic_energy": "F 48%, O 32%"}, {"frequency_cm-1": 250, "symmetry": "A", "relative_intensity": null, "raman_active": true, "kinetic_energy": "O 64%, Si 17%", "motion": "stretches Nd–O"}, {"frequency_cm-1": 266, "symmetry": "B (∥ c)", "relative_intensity": 4, "raman_active": true, "kinetic_energy": "O 79%", "motion": "turns SiO₄ groups"}, {"frequency_cm-1": 277, "symmetry": "E (⊥ c)", "relative_intensity": 17, "raman_active": true, "kinetic_energy": "O 78%", "motion": "turns SiO₄ groups"}, {"frequency_cm-1": 293, "symmetry": "E (⊥ c)", "relative_intensity": 9, "raman_active": true, "kinetic_energy": "F 58%, O 32%"}, {"frequency_cm-1": 298, "symmetry": "E (⊥ c)", "relative_intensity": 11, "raman_active": true, "kinetic_energy": "O 77%", "motion": "stretches Nd–O"}, {"frequency_cm-1": 312, "symmetry": "A", "relative_intensity": null, "raman_active": true, "kinetic_energy": "O 76%", "motion": "turns SiO₄ groups"}, {"frequency_cm-1": 316, "symmetry": "B (∥ c)", "relative_intensity": 0, "raman_active": true, "kinetic_energy": "O 71%, Si 27%", "motion": "shifts SiO₄ groups"}, {"frequency_cm-1": 377, "symmetry": "B (∥ c)", "relative_intensity": 0, "raman_active": true, "kinetic_energy": "O 96%", "motion": "bends SiO₄ groups"}, {"frequency_cm-1": 384, "symmetry": "A", "relative_intensity": null, "raman_active": true, "kinetic_energy": "O 97%", "motion": "bends SiO₄ groups"}, {"frequency_cm-1": 388, "symmetry": "E (⊥ c)", "relative_intensity": 0, "raman_active": true, "kinetic_energy": "O 96%", "motion": "bends SiO₄ groups"}, {"frequency_cm-1": 403, "symmetry": "B (∥ c)", "relative_intensity": 0, "raman_active": true, "kinetic_energy": "O 92%", "motion": "bends SiO₄ groups"}, {"frequency_cm-1": 404, "symmetry": "A", "relative_intensity": null, "raman_active": true, "kinetic_energy": "O 97%", "motion": "bends SiO₄ groups"}, {"frequency_cm-1": 429, "symmetry": "E (⊥ c)", "relative_intensity": 0, "raman_active": true, "kinetic_energy": "O 86%", "motion": "bends SiO₄ groups"}, {"frequency_cm-1": 496, "symmetry": "B (∥ c)", "relative_intensity": 0, "raman_active": true, "kinetic_energy": "O 71%, Si 28%", "motion": "bends SiO₄ groups"}, {"frequency_cm-1": 501, "symmetry": "E (⊥ c)", "relative_intensity": 38, "raman_active": true, "kinetic_energy": "O 72%, Si 28%", "motion": "bends SiO₄ groups"}, {"frequency_cm-1": 502, "symmetry": "A", "relative_intensity": null, "raman_active": true, "kinetic_energy": "O 73%, Si 26%", "motion": "bends SiO₄ groups"}, {"frequency_cm-1": 512, "symmetry": "A", "relative_intensity": null, "raman_active": true, "kinetic_energy": "O 76%, Si 24%", "motion": "bends SiO₄ groups"}, {"frequency_cm-1": 515, "symmetry": "B (∥ c)", "relative_intensity": 7, "raman_active": true, "kinetic_energy": "O 68%, Si 30%", "motion": "bends SiO₄ groups"}, {"frequency_cm-1": 529, "symmetry": "E (⊥ c)", "relative_intensity": 5, "raman_active": true, "kinetic_energy": "O 73%, Si 25%", "motion": "bends SiO₄ groups"}, {"frequency_cm-1": 533, "symmetry": "A", "relative_intensity": null, "raman_active": true, "kinetic_energy": "O 77%, Si 22%", "motion": "bends SiO₄ groups"}, {"frequency_cm-1": 555, "symmetry": "B (∥ c)", "relative_intensity": 1, "raman_active": true, "kinetic_energy": "O 90%", "motion": "bends SiO₄ groups"}, {"frequency_cm-1": 555, "symmetry": "E (⊥ c)", "relative_intensity": 1, "raman_active": true, "kinetic_energy": "O 87%", "motion": "bends SiO₄ groups"}, {"frequency_cm-1": 835, "symmetry": "A", "relative_intensity": null, "raman_active": true, "kinetic_energy": "O 85%, Si 15%", "motion": "stretches Si–O"}, {"frequency_cm-1": 840, "symmetry": "B (∥ c)", "relative_intensity": 0, "raman_active": true, "kinetic_energy": "O 89%", "motion": "stretches Si–O"}, {"frequency_cm-1": 846, "symmetry": "E (⊥ c)", "relative_intensity": 21, "raman_active": true, "kinetic_energy": "O 88%", "motion": "stretches Si–O"}, {"frequency_cm-1": 887, "symmetry": "E (⊥ c)", "relative_intensity": 54, "raman_active": true, "kinetic_energy": "O 63%, Si 37%", "motion": "stretches Si–O antisymmetrically"}, {"frequency_cm-1": 891, "symmetry": "B (∥ c)", "relative_intensity": 0, "raman_active": true, "kinetic_energy": "O 57%, Si 43%", "motion": "stretches Si–O antisymmetrically"}, {"frequency_cm-1": 892, "symmetry": "A", "relative_intensity": null, "raman_active": true, "kinetic_energy": "O 66%, Si 34%", "motion": "stretches Si–O antisymmetrically"}, {"frequency_cm-1": 923, "symmetry": "A", "relative_intensity": null, "raman_active": true, "kinetic_energy": "O 58%, Si 42%", "motion": "stretches Si–O antisymmetrically"}, {"frequency_cm-1": 926, "symmetry": "E (⊥ c)", "relative_intensity": 0, "raman_active": true, "kinetic_energy": "O 57%, Si 43%", "motion": "stretches Si–O antisymmetrically"}, {"frequency_cm-1": 927, "symmetry": "B (∥ c)", "relative_intensity": 100, "raman_active": true, "kinetic_energy": "O 57%, Si 42%", "motion": "stretches Si–O antisymmetrically"}, {"frequency_cm-1": 950, "symmetry": "E (⊥ c)", "relative_intensity": 52, "raman_active": true, "kinetic_energy": "O 60%, Si 40%", "motion": "stretches Si–O antisymmetrically"}, {"frequency_cm-1": 960, "symmetry": "B (∥ c)", "relative_intensity": 0, "raman_active": true, "kinetic_energy": "O 63%, Si 37%", "motion": "stretches Si–O antisymmetrically"}, {"frequency_cm-1": 960, "symmetry": "A", "relative_intensity": null, "raman_active": true, "kinetic_energy": "O 58%, Si 41%", "motion": "stretches Si–O antisymmetrically"}]}, "ground_state": {"method": "r²SCAN", "program": "our DFT code", "energy_above_hull_meV_per_atom": 0, "magnetic_order_without_4f_moments": "none"}, "notes_on_the_results": {"notes": ["The Born charges, as means over directions and each element's atoms, are 1.14 for Na, 3.79 for Nd, 2.91 for Si, −1.94 for O and −1.41 for F. A line's dipole needn't follow from the mean Born charges, since their principal values run from 2.24 to 3.38 for Si, from −3.03 to −1.16 for O and from −1.67 to −0.90 for F."]}, "run_times": {"this_property": ["Our DFT code, r²SCAN DFPT Γ-point phonons, permittivity and Born charges with their ground state (30 atoms, 24 k-points): 16 min on 16 vCPUs (AMD EPYC)."]}}